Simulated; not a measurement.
{"formula": "HgRuBr6", "space_group": "C2/m", "property": "band gap", "method": {"name": "HSE06, without phonons or spin–orbit coupling", "program": "dft", "known_error": "In our one test on a magnet of a 4d or 5d metal HSE06's gap was about 2 eV wider than the measured one, and in 44 magnetic insulators of 3d metals it missed by 0.7 eV on average."}, "notes": ["Whether the gap is direct is judged in the zone of the magnetic cell, which is twice as large as the crystal's primitive cell and folds its bands.", "Spin–orbit coupling, which is left out, may change this gap.", "The remaining notes are on the crystal's structure and ground state.", "The magnetic orders were compared without spin–orbit coupling, which is strong on Ru, and can change which is lowest.", "r²SCAN+rVV10 can choose the wrong magnetic order, or give one to a crystal that really has none."], "values": {"band_gap_eV": 1.46, "gap_type": "indirect", "least_direct_gap_eV": 1.57, "band_gap_with_spin_orbit_eV": null}, "structure": {"cell": {"a": 6.803, "b": 10.929, "c": 6.664, "beta": 110.66}, "sites": [["Hg", "2a", 0, 0, 0], ["Ru", "2d", 0, 0.5, 0.5], ["Br", "4i", 0.2763, 0, 0.7143], ["Br", "8j", 0.2252, 0.3378, 0.7374]], "relaxed_in": "r²SCAN+rVV10", "starting_structure": "a calculated one from the Alexandria database"}, "ground_state": {"method": "r²SCAN+rVV10", "program": "dft", "energy_above_hull_meV_per_atom": 16, "band_gap_eV": 0.68, "band_gap_with_spin_orbit_eV": 0.61, "magnetic_order": "antiferromagnetic"}, "notes_on_the_results": {"notes": ["HSE06 with spin–orbit coupling isn't set up here for magnets. The change that the coupling makes in r²SCAN+rVV10 would leave a gap of 1.39 eV, but what it does to this partly filled shell there needn't hold in HSE06."]}, "run_times": {"this_property": ["HSE06 single point with band energies (16 atoms, 18 k-points, bands at 8 k-points, spin-polarised): 25 s on 16 vCPUs (AMD EPYC)."]}}